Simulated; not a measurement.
{"formula": "Bi2Cu2O2TeSe", "space_group": "P4mm", "property": "relaxed structure and formation energy", "method": {"name": "r²SCAN", "program": "dft", "known_error": "On compounds other than oxides and halides in our tests, it missed measured formation enthalpies by 0.06 eV per atom and volumes by 1.6% on average. Its competing phases and elements may have used any of our builds. Put on one zero, their energies agreed within 0.13 meV per atom in nine of ten, but about one magnetic run in fifty ended in another state."}, "notes": ["A learned potential took the relaxation's first steps, and DFT finished it. No distortion of lower symmetry was looked for, except any that an order of spins or orbitals brings, so the crystal may be unstable against one.", "The hull is built from a list of measured and predicted phases of these elements, in the same method. Most of those were relaxed by a learned potential and then loosely by DFT, which in a few left the potential's cell as it was.", "In our tests the cohesive energies of 22 transition metals missed by 0.4 eV per atom on average, and a compound carries its elements' errors in proportion.", "Without spin–orbit coupling, which lowers free atoms of Tl, Pb, Bi and Po, the cohesive energy is too high.", "A label such as Bi1 counts that element's sites, in the structure's order.", "Our list of phases has no other structure of this formula, so none was compared.", "r²SCAN puts Cu's and Ag's filled d levels too high, so such a compound's gap is typically 0.6 to 1.1 eV too narrow, and can close.", "With spin–orbit coupling a gap in r²SCAN is usually too narrow, so it needn't be nearer the real one than the gap without."], "caution": "Some of these results are doubtful; see the notes after them.", "structure": {"cell": {"a": 3.973, "c": 9.343}, "sites": [["Bi", "1a", 0, 0, 0], ["Bi", "1b", 0.5, 0.5, 0.2642], ["Cu", "2c", 0.5, 0, 0.6536], ["O", "2c", 0.5, 0, 0.1286], ["Te", "1a", 0, 0, 0.4628], ["Se", "1b", 0.5, 0.5, 0.8128]], "relaxed_in": "r²SCAN", "before_relaxation": {"source": "a calculated one from the Open Quantum Materials Database", "space_group": "P4mm", "cell": {"a": 3.999, "c": 9.247}, "sites": [["Bi", "1a", 0, 0, 0], ["Bi", "1b", 0.5, 0.5, 0.2702], ["Cu", "2c", 0.5, 0, 0.6575], ["O", "2c", 0.5, 0, 0.1322], ["Te", "1a", 0, 0, 0.4655], ["Se", "1b", 0.5, 0.5, 0.8181]]}}, "values": {"formation_energy_eV_per_atom": -0.659, "energy_above_hull_meV_per_atom": 24, "cohesive_energy_eV_per_atom": 3.51, "band_gap_eV": 0.18, "gap_is_direct": false, "least_direct_gap_eV": 0.33, "density_g_per_cm3": 8.82, "volume_Å3_per_atom": 18.44, "magnetic_order": "none", "formation_energy_with_spin_orbit_eV_per_atom": -0.554, "band_gap_with_spin_orbit_eV": 0.0, "states_at_fermi_level_with_spin_orbit_per_eV_per_atom": null, "dimensions_of_bonding": 3, "is_polar": true, "nearest_neighbours_Å": {"Bi–O": 2.32, "Cu–Se": 2.48, "Cu–Te": 2.67}, "neighbours": {"Bi1": "4 O at 2.32 Å and 4 Se at 3.31 Å", "Bi2": "4 O at 2.36 Å and 4 Te at 3.37 Å [BiO₄Te₄ square antiprism]", "Cu": "2 Se at 2.48 Å, 2 Te at 2.67 Å and 4 Cu at 2.81 Å [CuSe₂Te₂ tetrahedron, angles 96 to 114°]", "O": "4 Bi (2 at 2.32 and 2 at 2.36 Å)", "Te": "4 Cu at 2.67 Å and 4 Bi at 3.37 Å", "Se": "4 Cu at 2.48 Å and 4 Bi at 3.31 Å"}, "shortest_distances_of_other_pairs_Å": {"Bi–Bi": 3.74, "Bi–Cu": 3.8}, "lowest_mixture_of_other_formulas": [{"formula": "Bi2O2Se", "space_group": "I4/mmm", "share_of_atoms": 0.625, "formation_energy_eV_per_atom": -1.048, "structure_is_from": "the Materials Project"}, {"formula": "Cu7Te4", "space_group": "P-3m1", "share_of_atoms": 0.344, "formation_energy_eV_per_atom": -0.081, "structure_is_from": "OQMD"}, {"formula": "Cu", "share_of_atoms": 0.031}], "energy_above_that_mixture_meV_per_atom": 24}, "notes_on_the_results": {"notes": ["The values with spin–orbit coupling rest on a further run, with no atom moved. All the others leave it out. In our tests on four compounds of Pb, formation energies lay 0.12 eV per atom below measured enthalpies on average without the coupling, and 0.03 below with it. Its states at the Fermi level have no value with spin–orbit coupling, since the mesh of k-points doesn't resolve so few.", "With a gap as narrow as this crystal's, r²SCAN can put the wrong valley lowest, as it does in Ge.", "Through its 4 O and 4 Se, Bi1 shares faces with 4 Bi, edges with 4 Bi and 4 Cu, and corners with 4 Bi and 8 Cu. Through its 4 O and 4 Te, Bi2 shares faces with 4 Bi, edges with 4 Bi and 4 Cu, and corners with 4 Bi and 8 Cu. Through its 2 Te and 2 Se, Cu shares edges with 4 Bi and 4 Cu, and corners with 8 Bi and 4 Cu (Cu–Te/Se–Cu 96 to 106°).", "The strongest bonds, judged by their lengths, form layers, but the longer bonds between those, of which the shortest is Bi–Se at 3.31 Å, add up to enough for the network to count as three-dimensional.", "The formation energy is relative to rhombohedral Bi, fcc Cu, O₂ molecules, trigonal Te and trigonal Se.", "No moments survive from a start with parallel spins.", "The band gap is indirect, from a point near k = (0.38, 0, 0.5) to Z. The least direct gap lies at Z. Here k is in the reciprocal axes of the conventional cell.", "With spin–orbit coupling any gap is at most 0.02 eV."]}, "run_times": {"relaxation_and_ground_state": ["The learned potential PET-MAD, first guess at the structure, which DFT may not use (8 atoms): 19 s on 4 vCPUs (AMD EPYC).", "r²SCAN single point, 5 runs (8 atoms): from 8 s (100 k-points, light settings) to 12 s (100 k-points, spin-polarised, light settings) on 4 vCPUs (AMD EPYC), summing to 51 s.", "r²SCAN relaxation, 2 runs (8 atoms): 17 s (128 k-points, 7 steps) and 39 s (256 k-points, 6 steps) on 4 vCPUs (AMD EPYC).", "r²SCAN single point with band energies, 3 runs (8 atoms, 144 k-points): from 12 s (bands at 26 k-points) to 29 s (bands at 104 k-points) on 4 vCPUs (AMD EPYC), summing to 57 s.", "r²SCAN+SOC single point with band energies (8 atoms, 100 k-points, bands at 10 k-points): 34 s on 4 vCPUs (AMD EPYC).", "r²SCAN+SOC single point with density of states (8 atoms, 150 k-points, 1,200-point k-mesh for the density of states): 63 s on 16 vCPUs (AMD EPYC).", "Together these used 31 vCPU-minutes."]}}